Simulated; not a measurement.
{"material": "Hf0.5Zr0.5O2 with Ce on 6.25% of the cation sites, as a (001) film at +3% biaxial strain", "series": ["Hf0.5Zr0.5O2 with 2 X on cation sites, in a cell of 32 formula units, as a (001) film at +3% strain: the element X changes", "Hf0.5Zr0.5O2 with 2 Ce on cation sites, in a cell of 32 formula units, as a (001) film: the strain changes", "Fluorite oxides with 2 Ce on cation sites, in a cell of 32 formula units, as a (001) film at +3% strain: the host changes"], "method": "Plane-wave PAW DFT in our DFT code, with static nuclei, in a neutral periodic cell of 32 formula units, Hf15Zr15Ce2O64. Structures were searched with the learned potential PET-MAD, which also proposed the steps, and relaxed on r²SCAN+rVV10's forces at the k-point (¼, ¼, ¼). Values in r²SCAN, PBEsol and LDA are each relaxed again in that functional, on its own lattice, and HSE06's are single points on the r²SCAN+rVV10 structures. Energies, gaps and charges are taken on four k-points that include Γ, after a search for lower electronic states, which also tries spin in the main method, and in the others if the gap is narrow. A gap is between the last filled and the first empty level there, a defect's included. The smooth cutoff is centred at 570 eV, or 510 eV in HSE06. The film is a bulk cell with no surfaces, whose plane is held at this strain from the same composition's stress-free polar phase (positive is tensile). It can stretch and shear out of that plane. The polar phase's long axis is a, its polar and spacer layers alternate along b, and its polar axis is c. Space groups are those of the pure oxides. Each phase was tested for a plateau by relaxing its atoms further, towards 0.001 eV/Å, and then its cell if they moved, and any fall of over 0.5 meV per formula unit was kept. The cations are in one fixed quasi-random arrangement. Coordinations are Hoppe's effective ones, with their weighted bond lengths. The search for the tetragonal phase leans against forms in which Hf and Zr lose their eighth bond, and of two searches for a sevenfold phase, one that keeps it whole is preferred to one that half collapses. Each rival phase is clamped to the same plane, in the lowest of the orientations that fit it best. The polar phase has the film's named orientation, and is listed again in its own lowest one, which is the fair match for its rivals. Lattices are in the first one's axes. The orientations that are tried follow the pure phase's shape and symmetry, so with dopants or vacancies an untried one can lie lower. The other methods keep the main one's orientations, which needn't be their lowest, as the functionals differ in how far they favour a denser one. A phase that wasn't found may last in an orientation that fits less well. Two cells' levels are lined up by the mean electrostatic potential at their O atoms. There is no vibrational, surface or interface energy.", "known_errors": ["The checks against measurements give mean differences, for r²SCAN+rVV10 unless another method is named. Our marks were set beforehand. A value's is in brackets, and changes between compositions or stresses have to be within 50% of their size, with 80% going the right way.", "The polar phase's lattice constants, against measured ones of HfO2 with Ce, Y or Zr and of ZrO2: 0.6% off on 16 values (mark 1%). This met our marks.", "The HSE06 gap, against a film of Hf0.5Zr0.5O2: 6% too high on 1 value (mark 10%). This met our marks.", "The tetragonal phase's energy over the monoclinic's at 0 K, against the heats of that change in hot HfO2 and ZrO2: 28% too high on 2 values (mark 30%); the change is 98% off. This missed our marks.", "Whether the dopants with which one lab found a high remanent polarisation (Y, La, Sr, Ba, Nd, Sm and Er) favour polar over monoclinic HfO2, at 6.25%, more than those with a low one (Al, Ga, In, Mg, Co and Ni): 42 of 42 pairs go the right way. This met our marks. The order within either group wasn't tested.", "Which way HfO2's phases move with more Y, Sr, Ba, Mg or Ce, against experiment: 5 of 6 go the right way. This met our marks. The wrong one is Mg's.", "Other dopants weren't checked, nor the effects of vacancies or strain.", "VASP's r²SCAN+rVV10 differs by 6% on 23 energies (of 36 meV per formula unit on average).", "In undoped crystals, on 33 energies (of 47 meV per formula unit on average), the differences from the RPA are 6% for r²SCAN+rVV10, 33% for r²SCAN, 13% for PBEsol, 35% for LDA and 50% for HSE06.", "A doped cell's stress-free phases are searched twice, the second time harder. So a lower form may remain.", "Another quasi-random arrangement of the dopants changed 84 energies between phases by 24% on average, and 28 meV per formula unit at most."], "energy_over_the_polar_phase_meV_per_formula_unit": {"monoclinic (P2₁/c)": {"r²SCAN+rVV10": -88.7, "r²SCAN": -102.6, "PBEsol": -105.7, "LDA": -97.2, "HSE06": -115.0, "methods_agree_on_the_sign": "yes"}, "antipolar orthorhombic (Pbca)": {"r²SCAN+rVV10": -19.9, "r²SCAN": -9.6, "PBEsol": -17.5, "LDA": -24.3, "HSE06": -4.8, "methods_agree_on_the_sign": "yes"}, "best-oriented polar": {"r²SCAN+rVV10": -21.0, "r²SCAN": -21.3, "PBEsol": -19.2, "LDA": -18.8, "HSE06": -20.9, "methods_agree_on_the_sign": "yes"}}, "lowest_of_these": {"r²SCAN+rVV10": "monoclinic", "r²SCAN": "monoclinic", "PBEsol": "monoclinic", "LDA": "monoclinic", "HSE06": "monoclinic"}, "changes": {"from": "Hf0.5Zr0.5O2 with Ce on 6.25% of the cation sites, as a (001) film at 0% biaxial strain", "the monoclinic (P2₁/c) phase's energy over that of the polar phase in the film's named orientation, in meV per formula unit": {"r²SCAN+rVV10": -69.6, "r²SCAN": -69.2, "PBEsol": -69.6, "LDA": -73.2, "HSE06": -72.7, "methods_agree_on_the_sign": "yes"}, "the antipolar orthorhombic (Pbca) phase's energy over that of the polar phase in the film's named orientation, in meV per formula unit": {"r²SCAN+rVV10": -8.6, "r²SCAN": -2.5, "PBEsol": -8.9, "LDA": -13.5, "HSE06": -0.2, "methods_agree_on_the_sign": "too close to tell"}, "the best-oriented polar phase's energy over that of the polar phase in the film's named orientation, in meV per formula unit": {"r²SCAN+rVV10": -21.0, "r²SCAN": -21.3, "PBEsol": -19.2, "LDA": -18.8, "HSE06": -20.9, "methods_agree_on_the_sign": "yes"}, "the polar phase's gap, in eV": {"r²SCAN+rVV10": -0.15, "r²SCAN": -0.11, "PBEsol": -0.12, "LDA": -0.14, "HSE06": -0.19, "methods_agree_on_the_sign": "yes"}, "the polar phase's last filled and first empty levels, in eV": {"HSE06": [-0.06, -0.26]}}, "phases": {"polar orthorhombic (Pca2₁)": {"search": "PET-MAD relaxed 17 starts, of which 17 kept this phase, and r²SCAN+rVV10 refined 1.", "r²SCAN+rVV10": {"a_b_c_A": [5.428, 5.219, 5.008], "angles_deg": [89.6, 90.1, 90.0], "volume_per_cation_site_A3": 35.47, "by_element": {"Ce": {"coordination": 6.6, "bond_A": 2.288, "bader_charge_e": 2.42}, "Hf": {"coordination": 6.4, "bond_A": 2.145, "bader_charge_e": 2.73}, "Zr": {"coordination": 6.4, "bond_A": 2.158, "bader_charge_e": 2.69}, "O": {"coordination": 3.2, "bond_A": 2.158, "bader_charge_e": -1.35}}, "mean_anion_shifts_from_fluorite_A": {"tetragonal_along_a": 0.395, "polar_along_c": 0.237, "antipolar_along_c": 0.256}, "mean_stress_in_the_plane_GPa": 11.0, "rms_shift_from_the_pure_phase_A": 0.1}, "r²SCAN": {"a_b_c_A": [5.445, 5.231, 5.032], "angles_deg": [89.5, 90.0, 90.0]}, "PBEsol": {"a_b_c_A": [5.418, 5.213, 4.998], "angles_deg": [89.6, 90.1, 90.0]}, "LDA": {"a_b_c_A": [5.371, 5.175, 4.946], "angles_deg": [89.6, 90.1, 90.0]}, "gap_eV": {"r²SCAN+rVV10": 2.23, "r²SCAN": 2.22, "PBEsol": 1.97, "LDA": 2.01, "HSE06": 3.8}}, "monoclinic (P2₁/c)": {"search": "PET-MAD relaxed 18 starts, of which 18 kept this phase, and r²SCAN+rVV10 refined 2.", "r²SCAN+rVV10": {"a_b_c_A": [5.428, 5.219, 5.119], "angles_deg": [90.0, 99.3, 90.0], "volume_per_cation_site_A3": 35.77, "by_element": {"Ce": {"coordination": 6.6, "bond_A": 2.256, "bader_charge_e": 2.41}, "Hf": {"coordination": 6.6, "bond_A": 2.134, "bader_charge_e": 2.72}, "Zr": {"coordination": 6.6, "bond_A": 2.148, "bader_charge_e": 2.68}, "O": {"coordination": 3.4, "bond_A": 2.149, "bader_charge_e": -1.34}}, "mean_stress_in_the_plane_GPa": 3.9}, "r²SCAN": {"a_b_c_A": [5.445, 5.231, 5.133], "angles_deg": [90.0, 99.4, 90.0]}, "PBEsol": {"a_b_c_A": [5.418, 5.213, 5.115], "angles_deg": [90.0, 99.7, 90.0]}, "LDA": {"a_b_c_A": [5.371, 5.175, 5.074], "angles_deg": [90.0, 99.7, 90.0]}, "gap_eV": {"r²SCAN+rVV10": 2.44, "r²SCAN": 2.41, "PBEsol": 2.18, "LDA": 2.23, "HSE06": 4.04}, "last_filled_and_first_empty_levels'_shifts_from_the_polar_phase_eV": {"HSE06": [0.02, 0.27]}}, "antipolar orthorhombic (Pbca)": {"search": "PET-MAD relaxed 17 starts, of which 17 kept this phase, and r²SCAN+rVV10 refined 1.", "r²SCAN+rVV10": {"a_b_c_A": [5.428, 5.219, 4.917], "volume_per_cation_site_A3": 34.82, "by_element": {"Ce": {"coordination": 6.7, "bond_A": 2.285, "bader_charge_e": 2.41}, "Hf": {"coordination": 6.8, "bond_A": 2.159, "bader_charge_e": 2.73}, "Zr": {"coordination": 6.8, "bond_A": 2.172, "bader_charge_e": 2.69}, "O": {"coordination": 3.4, "bond_A": 2.168, "bader_charge_e": -1.35}}, "mean_stress_in_the_plane_GPa": 11.0}, "r²SCAN": {"a_b_c_A": [5.445, 5.231, 4.933]}, "PBEsol": {"a_b_c_A": [5.418, 5.213, 4.91]}, "LDA": {"a_b_c_A": [5.371, 5.175, 4.869]}, "gap_eV": {"r²SCAN+rVV10": 2.38, "r²SCAN": 2.33, "PBEsol": 2.1, "LDA": 2.15, "HSE06": 3.95}, "last_filled_and_first_empty_levels'_shifts_from_the_polar_phase_eV": {"HSE06": [-0.07, 0.08]}}, "tetragonal (P4₂/nmc)": {"search": "PET-MAD relaxed 1 start, of which 0 kept this phase, and r²SCAN+rVV10 refined 1.", "not_found": "In r²SCAN+rVV10 it relaxed to a structure nearer to the monoclinic phase. It ended 0.07 Å rms from the pure monoclinic phase, with 0 atoms over 0.7 Å from its sites, and 8% of the way to the tetragonal phase. That end lies at -88.7 meV per formula unit from the polar phase."}, "non-polar orthorhombic (Pbcn)": {"search": "PET-MAD relaxed 2 starts, of which 0 kept this phase, and r²SCAN+rVV10 refined 1.", "not_found": "In r²SCAN+rVV10 it relaxed to a structure nearer to the polar phase. It ended 0.10 Å rms from the pure polar phase, with 0 atoms over 0.7 Å from its sites, and 15% of the way to the Pbcn phase. That end lies at -21.4 meV per formula unit from the polar phase."}, "best-oriented polar": {"search": "PET-MAD relaxed 18 starts, of which 18 kept this phase, and r²SCAN+rVV10 refined 1.", "r²SCAN+rVV10": {"a_b_c_A": [5.428, 5.219, 4.975], "angles_deg": [89.6, 90.0, 90.0], "volume_per_cation_site_A3": 35.24, "by_element": {"Ce": {"coordination": 6.6, "bond_A": 2.281, "bader_charge_e": 2.42}, "Hf": {"coordination": 6.5, "bond_A": 2.141, "bader_charge_e": 2.73}, "Zr": {"coordination": 6.5, "bond_A": 2.155, "bader_charge_e": 2.69}, "O": {"coordination": 3.3, "bond_A": 2.154, "bader_charge_e": -1.35}}, "mean_stress_in_the_plane_GPa": 8.8}, "r²SCAN": {"a_b_c_A": [5.445, 5.231, 4.998], "angles_deg": [89.5, 90.0, 90.0]}, "PBEsol": {"a_b_c_A": [5.418, 5.213, 4.967], "angles_deg": [89.6, 90.0, 90.0]}, "LDA": {"a_b_c_A": [5.371, 5.175, 4.919], "angles_deg": [89.6, 90.0, 90.0]}, "gap_eV": {"r²SCAN+rVV10": 2.28, "r²SCAN": 2.26, "PBEsol": 2.01, "LDA": 2.04, "HSE06": 3.88}, "last_filled_and_first_empty_levels'_shifts_from_the_polar_phase_eV": {"HSE06": [-0.01, 0.07]}}}, "r²SCAN+rVV10_structure_of_the_polar_phase": {"cell_A": [[10.857, 0.0, 0.0], [0.0, 10.437, 0.0], [-0.011, 0.068, 10.016]], "fractional_positions": {"Ce": "0.0099 0.0010 0.0034; 0.2404 0.5017 0.2525", "Hf": "0.0151 0.0074 0.5003; 0.9814 0.2449 0.7511; 0.0145 0.5063 0.5035; 0.9845 0.7398 0.2512; 0.2670 0.2423 0.5030; 0.2683 0.7472 0.5033; 0.4838 0.2418 0.2471; 0.4849 0.2449 0.7514; 0.5163 0.5061 0.9991; 0.5157 0.5091 0.4990; 0.4867 0.7462 0.2503; 0.7337 0.0068 0.7491; 0.7625 0.2458 0.0004; 0.7638 0.2441 0.5005; 0.7655 0.7399 0.9982", "Zr": "0.9812 0.2460 0.2547; 0.0113 0.5080 0.9968; 0.9858 0.7411 0.7450; 0.2380 0.0060 0.2530; 0.2361 0.0078 0.7465; 0.2636 0.2396 0.9939; 0.2353 0.5063 0.7517; 0.2673 0.7427 0.0008; 0.5156 0.0059 0.9986; 0.5164 0.0094 0.4993; 0.4871 0.7434 0.7502; 0.7352 0.0089 0.2481; 0.7337 0.5077 0.2510; 0.7337 0.5054 0.7481; 0.7655 0.7463 0.4990", "O": "0.1452 0.1374 0.1246; 0.1053 0.1377 0.3727; 0.1432 0.1377 0.6195; 0.1134 0.1472 0.8677; 0.0622 0.4029 0.1717; 0.1716 0.3990 0.4363; 0.0643 0.4077 0.6797; 0.1820 0.4082 0.9292; 0.1341 0.6471 0.1202; 0.1053 0.6403 0.3775; 0.1445 0.6387 0.6220; 0.1070 0.6357 0.8696; 0.0758 0.9013 0.1879; 0.1844 0.9089 0.4330; 0.0675 0.9071 0.6761; 0.1863 0.9019 0.9194; 0.3940 0.1056 0.1235; 0.3590 0.1167 0.3735; 0.3942 0.1151 0.6224; 0.3600 0.1100 0.8711; 0.3215 0.3315 0.1685; 0.4236 0.3548 0.4161; 0.3172 0.3427 0.6754; 0.4310 0.3461 0.9214; 0.3988 0.6165 0.1209; 0.3655 0.6217 0.3785; 0.3937 0.6118 0.6247; 0.3588 0.6107 0.8744; 0.3215 0.8437 0.1753; 0.4320 0.8509 0.4221; 0.3212 0.8455 0.6734; 0.4341 0.8440 0.9236; 0.6390 0.1422 0.1232; 0.6074 0.1433 0.3740; 0.6440 0.1397 0.6236; 0.6068 0.1389 0.8723; 0.5650 0.4064 0.1732; 0.6777 0.4066 0.4263; 0.5660 0.4048 0.6719; 0.6776 0.4048 0.9234; 0.6433 0.6398 0.1235; 0.6082 0.6414 0.3735; 0.6421 0.6388 0.6229; 0.6089 0.6387 0.8743; 0.5727 0.9053 0.1739; 0.6820 0.9077 0.4226; 0.5701 0.9071 0.6742; 0.6846 0.9049 0.9228; 0.8830 0.1203 0.1284; 0.8556 0.1131 0.3766; 0.8941 0.1127 0.6233; 0.8514 0.1173 0.8700; 0.8139 0.3486 0.1727; 0.9257 0.3487 0.4251; 0.8169 0.3443 0.6733; 0.9285 0.3432 0.9242; 0.8896 0.6131 0.1226; 0.8578 0.6144 0.3723; 0.8917 0.6111 0.6217; 0.8558 0.6052 0.8728; 0.8258 0.8515 0.1659; 0.9320 0.8466 0.4234; 0.8185 0.8467 0.6725; 0.9289 0.8295 0.9193"}}, "run_times": ["one phase's search with PET-MAD, and its r²SCAN+rVV10 relaxations in our DFT code, 10 runs (96 atoms): 177 to 394 s each on 4 vCPUs (AMD EPYC).", "tighter r²SCAN+rVV10 relaxations of the phases in our DFT code, 5 runs (96 atoms): 59 to 79 s each on 8 vCPUs (AMD EPYC, Intel Xeon).", "one phase's r²SCAN+rVV10 relaxations in our DFT code as a clamped film, with starts and steps from PET-MAD, 6 runs (96 atoms): 148 to 544 s each on 8 vCPUs (AMD EPYC, Intel Xeon).", "r²SCAN+rVV10 single points in our DFT code, with a search for lower electronic states and Bader charges (96 atoms): 3,501 s on 8 vCPUs (Intel Xeon).", "the phases, bands and saddle relaxed again in r²SCAN, in our DFT code, with steps from PET-MAD (96 atoms): 12,439 s on 8 vCPUs (Intel Xeon).", "tighter r²SCAN relaxations of the phases in our DFT code (96 atoms): 315 s on 8 vCPUs (AMD EPYC).", "r²SCAN single points in our DFT code, with a search for lower electronic states (96 atoms): 811 s on 8 vCPUs (AMD EPYC).", "the phases, bands and saddle relaxed again in PBEsol, in our DFT code, with steps from PET-MAD (96 atoms): 2,451 s on 8 vCPUs (Intel Xeon).", "tighter PBEsol relaxations of the phases in our DFT code (96 atoms): 328 s on 8 vCPUs (AMD EPYC).", "PBEsol single points in our DFT code, with a search for lower electronic states (96 atoms): 848 s on 8 vCPUs (Intel Xeon).", "the phases, bands and saddle relaxed again in LDA, in our DFT code, with steps from PET-MAD (96 atoms): 4,682 s on 8 vCPUs (AMD EPYC).", "tighter LDA relaxations of the phases in our DFT code (96 atoms): 237 s on 8 vCPUs (AMD EPYC).", "LDA single points in our DFT code, with a search for lower electronic states (96 atoms): 630 s on 8 vCPUs (AMD EPYC).", "HSE06 single points in our DFT code, with a search for lower electronic states (96 atoms): 7,207 s on 16 vCPUs (Intel Xeon).", "HSE06 single points in our DFT code, with a search for lower electronic states (96 atoms): 86 s on one H100."]}